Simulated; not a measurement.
{"formula": "Ba3Pd2Bi4", "space_group": "C2/m", "property": "optical response and colour of a metal", "method": {"name": "r²SCAN+rVV10", "program": "dft", "known_error": "In our tests on 21 metals, its reflectance near 633 nm missed the measured one by 4 percentage points in the median, but by 19 to 28 in copper, TiN and AuAl₂, and in an earlier test by 38 in VN."}, "notes": ["The spectrum is that of independent particles, without local fields or spin–orbit coupling. The free electrons' damping isn't calculated, but taken as 0.1 eV. The transitions between bands are smeared by 0.1 eV, and their lifetimes, which would smooth peaks and dips, are left out.", "A reflectance is a flat surface's at normal incidence, and the colour is that of its mirror reflection in daylight. They and ε are means over polarisations. The film is free-standing and has that mean ε, and the sunlight is AM1.5G. The sphere is far smaller than the wavelength, and a value for a range is a mean over photon energy.", "The lowest plasmon is taken as the first energy at which ε₁ rises through zero with an ε₂ under 2, or under 5 if that zero is sharp. The strongest peak of energy loss can lie far higher. Over 8 eV ε₁ often grazes zero, so the plasmon can be many eV wide, and another zero could have counted. Its energy hasn't been tested against measurement."], "values": {"unscreened_plasma_energy_of_free_electrons_eV": 2.69, "least_unscreened_plasma_energy_over_polarisations_eV": 1.72, "polarisation_of_plasmon_and_onset": "in the direction in which the crystal conducts best", "lowest_plasmon_eV": 9.81, "interband_onset_eV": null, "reflectance_percent": {"450 nm": 42, "550 nm": 44, "633 nm": 44, "650 nm": 45}, "permittivity_at_633_nm": {"ε1": 2.7, "ε2": 12}, "interband_ε2": {"0.5 eV": 25, "0.75 eV": 18, "1 eV": 20, "1.25 eV": 25, "1.5 eV": 21, "2 eV": 12, "3 eV": 10, "5 eV": 7.3}, "colour_CIELAB": {"L*": 72, "a*": -1, "b*": 2, "C*": 2}, "sunlight_absorbed_by_an_opaque_piece_percent": 52, "daylight_through_a_10_nm_film_percent": 34, "width_of_hyperbolic_range_eV": 0.0, "absorption_of_a_small_sphere_in_water_um2_per_um3": {"400 to 700 nm": 18, "700 to 1350 nm": 5.9}, "mean_interband_ε2_from_800_to_2500_nm": 21}, "structure": {"cell": {"a": 12.362, "b": 4.893, "c": 9.501, "beta": 99.08}, "sites": [["Ba", "2a", 0, 0, 0], ["Ba", "4i", 0.3879, 0, 0.302], ["Pd", "4i", 0.2891, 0, 0.5878], ["Bi", "4i", 0.0986, 0, 0.3858], ["Bi", "4i", 0.2889, 0, 0.8985]], "relaxed_in": "r²SCAN+rVV10", "starting_structure": "a calculated one from the Alexandria database"}, "ground_state": {"method": "r²SCAN+rVV10", "program": "dft", "energy_above_hull_meV_per_atom": 45, "magnetic_order": "none"}, "notes_on_the_results": {"notes": ["The free electrons' plasma energy is 2.69 eV (3.3 at 33° from c, 2.8 along b and 1.7 at 42° from a). The plasmon is given for light polarised in the direction in which the crystal conducts best. That polarisation's ε₁ first rises through zero at 0.79 eV, but with an ε₂ of 21 that is too damped to count as a plasmon. The lowest zero that is sharp, or has little loss, is the plasmon at 9.81 eV.", "Up to 8 eV, the mean ε₂ of the transitions between bands has a local peak of 26 at 1.3 eV. For light polarised in the direction in which the crystal conducts best, the ε₂ of the transitions between bands is already over 1 at 0.3 eV, the lowest energy that is looked at, so no onset is given. A clear window, in which it stays under 1 just above the plasmon, is looked for only where the plasmon lies under 5 eV.", "At 633 nm, by axis, ε is −3.4 + 12i at 25° from c, 3.6 + 12i along b and 7.9 + 11i at 34° from a. Depending on the polarisation, the reflectance runs from 38 to 52%, a contrast of 14 points.", "The absorption of a small sphere of it in water has no strong, clear peak between 0.5 and 5 eV, but rises to 68 μm² per μm³ by 5 eV. The sphere's plasmon needs ε₁ near −3.5 and a small ε₂.", "From 1.39 eV to 4.86 eV, ε₁ is negative for one polarisation and positive for another, and that is the widest of several such stretches. But to count as hyperbolic it has to be larger in size than ε₂ in both, and no such range is 0.05 eV wide. Within that stretch it comes nearest at 1.76 eV, where ε is −9.8 + 17i at 24° from c and 7.7 + 10i at 33° from a.", "The remaining notes are on the crystal's structure and ground state.", "Another structure of this formula, one from Alexandria in space group C2/m too but with its atoms arranged differently, lies 13 meV per atom below the crystal."]}, "run_times": {"this_property": ["r²SCAN+rVV10 single point with independent-particle optics (9 atoms, 225 k-points, 166 bands, k·p interpolation between the k-points): 68 s on 16 vCPUs (AMD EPYC)."]}}